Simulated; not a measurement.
{"material": "amorphous SiO₂/largely crystalline HfO₂ with an oxide layer of 50% In and 50% U", "family": "dipole layers between amorphous silica and largely crystalline hafnia", "design": {"dopant": "U", "codopant": "In", "share": 50}, "added_cations_1e14_per_cm2": {"In": 3.63, "U": 3.63}, "method": "Learned potentials made this structure. NEP89 quenched the two films, and PET-MAD relaxed them, and then, with every mass set to 25 u, melted the middle of the stack at 5000 K, held it at 3200 K for 4.5 ps, cooled it to 1400 K in 9 ps and then to 100 K, and relaxed it. r²SCAN at 500 eV (PAW, Γ point, dipole correction) then relaxed it for up to 12 steps, towards 0.12 eV/Å. Atoms tagged 0 stayed where the potentials put them, and those tagged 2 moved as one body. The undoped stacks' and crystalline oxides' values were calculated beforehand in the DFT code, with the same PAW files. A threshold shift is the vacuum step of a blank, which is the same stack with a layer of HfO₂, less this stack's.", "check_against_measurements": "This method missed its check: for six elements, differences between mean shifts were 0.32 V off, where 0.25 was allowed and predicting no change gives 0.44. That supports a large change's direction, and not its size. The other quantities are unchecked. No measured shift was compared for In. No measured shift was compared for U.", "limits": "There is no silicon channel, gate metal or fixed charge, and the layer was put at the interface by hand. The potentials have no explicit long-range electrostatics. PET-MAD's energies favour large dipoles more than r²SCAN's do, so it probably exaggerates differences between layers. The slab's free faces can set its gap. The melt's height is fixed by an assumed volume for each oxide, which the added thickness mostly repeats.", "note": "This is one small glass. Its step scatters from glass to glass by 0.6 to 1.2 V, depending on the layer, so only the mean of many is a prediction. A state's shares are as the DFT code divides it among the atoms, and another division would give other shares.", "zero_of_the_shifts": "The blank only adds HfO₂ to HfO₂, which should shift nothing, yet its vacuum step lies 0.26 ± 0.05 V from that of the stack with no layer, for an unknown cause. So the zero of these shifts is unsure by about that much, and those from the blank were mostly more negative than the measured ones. This layer's mean shift is negative from the blank and positive from the stack with no layer, so the calculation doesn't show which way it moves a threshold.", "threshold_shift_of_all_cells_V": {"mean": -0.14, "standard_error": 0.062, "cells": 125, "mean_from_the_stack_with_no_layer": 0.115}, "r2SCAN": {"vacuum_step_hafnia_less_silica_eV": -0.553, "slab_gap_eV": 1.729, "highest_filled_state_shares": {"O": 0.95, "Si": 0.0, "Hf": 0.04, "In": 0.0, "U": 0.0}, "lowest_empty_state_shares": {"O": 0.08, "Si": 0.0, "Hf": 0.0, "In": 0.0, "U": 0.92}, "threshold_shift_V": -0.829, "largest_force_left_eV_per_angstrom": 0.076, "dopants": {"In": {"effective_coordination_number": 4.97, "oxygen_bond_angstrom": 2.142, "share_of_its_oxygens_on_Si": 0.1, "share_of_its_oxygens_on_Hf": 0.75}, "U": {"effective_coordination_number": 4.1, "oxygen_bond_angstrom": 1.99, "share_of_its_oxygens_on_Si": 0.12, "share_of_its_oxygens_on_Hf": 0.47}}, "Si_O_Si_bridges": 45, "oxygens_on_one_Si": 6, "O_O_bonds": 0}, "structure_from_the_learned_potentials": {"cell_angstrom": [10.5, 10.5, 30.0], "elements": "O O O O O O O O Si O Si O O O Si O Si O O Si O Si O O Si Si Si O O O Si O O O Si O Si O O O Si O O O O O O O O Si Si Si Si O Si O O O O Si O O Si O Si O Si O O O Si Si Hf O O Hf Hf O O O O Hf O O O O O Hf O Hf O O O O Hf O O Hf O Hf O Hf O O O O O O Hf O O O O Hf Hf Hf O Hf O O Hf O O O Hf O Hf O O O Hf Hf O O Hf O Hf O O O Hf O Hf O O O In O O O O O O O O O In U U O O O In U O O U O O In", "tags": "00101010110110110010100000011110010101010110100010100010111100111010101121212222121221211112112121121212221122221211212211212212212211211112121111111111111111111111111111", "positions_angstrom": [[5.346, 7.885, 5.749], [6.791, 5.822, 6.15], [8.6, 10.408, 10.611], [0.037, 2.566, 6.965], [6.252, 6.495, 12.138], [3.437, 4.273, 8.384], [8.566, 5.261, 12.33], [1.665, 0.792, 5.997], [3.632, 8.956, 11.384], [5.899, 0.234, 10.177], [1.586, 2.216, 6.759], [7.218, 5.047, 10.075], [0.19, 9.093, 10.82], [2.336, 8.826, 7.495], [7.433, 0.707, 9.834], [1.912, 3.257, 10.413], [7.77, 0.373, 6.598], [4.191, 5.452, 6.126], [6.295, 3.937, 12.249], [1.474, 7.513, 7.972], [5.319, 1.62, 12.284], [8.383, 5.905, 6.419], [7.542, 0.557, 8.193], [5.347, 9.317, 7.946], [9.937, 8.491, 6.209], [5.214, 8.133, 9.06], [2.143, 9.734, 6.134], [0.234, 3.834, 12.259], [4.98, 8.757, 12.274], [3.894, 8.3, 9.935], [10.018, 10.434, 11.439], [5.153, 6.782, 8.145], [8.458, 3.424, 8.284], [0.182, 1.369, 11.004], [2.932, 2.97, 9.199], [3.452, 0.064, 11.202], [5.375, 6.476, 6.548], [7.605, 8.736, 12.461], [8.534, 5.994, 8.044], [2.32, 8.227, 11.933], [9.028, 3.075, 6.786], [7.664, 2.097, 13.524], [9.844, 4.877, 10.056], [8.937, 9.77, 6.299], [0.335, 6.541, 11.816], [9.098, 7.178, 5.672], [3.725, 9.862, 5.693], [1.899, 6.135, 7.192], [7.453, 2.122, 10.74], [8.52, 4.809, 9.155], [6.372, 8.063, 11.73], [2.922, 4.879, 6.953], [5.168, 9.394, 6.317], [10.449, 7.977, 7.664], [7.67, 2.401, 15.158], [0.84, 8.941, 5.43], [6.458, 8.09, 10.102], [0.824, 4.316, 16.88], [10.238, 10.362, 13.09], [1.074, 2.583, 11.64], [6.382, 10.398, 5.884], [2.355, 1.893, 8.145], [1.054, 7.75, 11.02], [4.228, 2.272, 9.911], [6.766, 2.392, 12.203], [8.192, 1.866, 6.09], [4.684, 1.068, 10.873], [2.261, 3.598, 6.161], [1.513, 7.216, 9.559], [8.988, 4.465, 5.935], [10.042, 5.148, 11.647], [7.079, 5.211, 11.672], [3.693, 2.508, 24.145], [2.817, 9.716, 14.492], [2.404, 4.261, 24.515], [6.008, 1.073, 17.41], [1.028, 4.26, 23.045], [10.406, 9.511, 22.748], [7.685, 6.004, 22.554], [7.68, 9.505, 22.554], [3.806, 3.247, 20.282], [3.69, 9.508, 24.145], [1.066, 4.37, 20.849], [5.159, 6.009, 22.747], [4.844, 7.758, 24.566], [4.985, 9.539, 19.658], [2.432, 9.509, 22.562], [1.436, 0.528, 14.2], [9.013, 0.71, 20.62], [10.322, 9.762, 20.377], [3.08, 1.834, 15.364], [7.65, 7.757, 24.506], [9.118, 2.886, 18.706], [7.064, 8.066, 18.532], [1.027, 7.761, 23.047], [6.434, 7.535, 15.348], [2.399, 0.759, 24.516], [7.064, 9.548, 20.242], [1.112, 8.066, 20.874], [3.696, 6.008, 24.143], [2.885, 5.275, 18.749], [6.279, 4.26, 23.04], [1.287, 1.865, 18.42], [10.09, 7.761, 24.57], [4.846, 4.259, 24.567], [2.402, 7.761, 24.518], [6.367, 0.854, 20.963], [1.427, 0.532, 20.919], [8.938, 9.508, 24.138], [2.435, 6.012, 22.561], [10.408, 2.511, 22.749], [5.154, 9.511, 22.75], [4.18, 1.749, 17.942], [8.94, 2.51, 24.138], [7.637, 2.238, 20.224], [3.112, 9.354, 20.439], [4.842, 0.76, 24.569], [4.694, 3.868, 18.747], [7.648, 0.761, 24.503], [10.088, 0.76, 24.567], [2.515, 0.791, 17.344], [3.849, 7.336, 16.976], [7.651, 4.262, 24.515], [6.318, 7.727, 20.99], [6.271, 0.76, 23.037], [7.682, 2.518, 22.554], [9.006, 7.814, 18.178], [10.411, 6.012, 22.754], [10.093, 4.258, 24.568], [8.752, 8.866, 16.433], [1.025, 0.76, 23.045], [8.94, 6.008, 24.14], [6.402, 2.734, 18.586], [5.651, 4.722, 14.742], [6.274, 7.76, 23.036], [2.77, 4.638, 14.671], [1.77, 6.168, 20.191], [1.906, 1.963, 12.872], [6.071, 2.23, 15.662], [2.434, 2.506, 22.563], [9.707, 4.719, 17.984], [5.156, 2.511, 22.749], [7.179, 5.979, 20.416], [8.851, 8.398, 20.24], [1.326, 6.961, 15.754], [8.698, 6.104, 16.971], [7.535, 5.736, 15.257], [2.465, 9.811, 18.658], [7.417, 0.35, 18.607], [6.783, 4.084, 20.898], [5.708, 5.64, 19.035], [6.577, 10.014, 14.656], [3.983, 7.187, 14.223], [4.752, 9.997, 16.592], [8.337, 1.233, 16.059], [8.919, 7.206, 14.32], [9.752, 1.094, 17.613], [4.527, 8.576, 15.199], [8.106, 8.905, 14.55], [3.436, 7.417, 20.153], [3.991, 4.226, 16.849], [8.301, 3.831, 15.53], [1.928, 2.527, 20.336], [4.231, 3.428, 14.904], [8.848, 5.792, 19.486], [0.8, 0.672, 16.062], [2.258, 5.774, 16.763], [10.153, 9.664, 18.409], [0.554, 6.414, 18.523], [4.993, 7.589, 18.681]]}, "structure_after_r2SCAN": {"cell_angstrom": [10.5, 10.5, 30.0], "elements": "O O O O O O O O Si O Si O O O Si O Si O O Si O Si O O Si Si Si O O O Si O O O Si O Si O O O Si O O O O O O O O Si Si Si Si O Si O O O O Si O O Si O Si O Si O O O Si Si Hf O O Hf Hf O O O O Hf O O O O O Hf O Hf O O O O Hf O O Hf O Hf O Hf O O O O O O Hf O O O O Hf Hf Hf O Hf O O Hf O O O Hf O Hf O O O Hf Hf O O Hf O Hf O O O Hf O Hf O O O In O O O O O O O O O In U U O O O In U O O U O O In", "tags": "00101010110110110010100000011110010101010110100010100010111100111010101121212222121221211112112121121212221122221211212211212212212211211112121111111111111111111111111111", "positions_angstrom": [[5.346, 7.885, 5.749], [6.791, 5.822, 6.15], [8.575, 10.4, 10.604], [0.037, 2.566, 6.965], [6.186, 6.448, 12.098], [3.437, 4.273, 8.384], [8.531, 5.273, 12.311], [1.665, 0.792, 5.997], [3.612, 8.937, 11.368], [5.876, 0.21, 10.159], [1.586, 2.216, 6.759], [7.2, 5.015, 10.059], [0.201, 9.127, 10.791], [2.336, 8.826, 7.495], [7.41, 0.691, 9.822], [1.883, 3.303, 10.37], [7.77, 0.373, 6.598], [4.191, 5.452, 6.126], [6.301, 3.897, 12.252], [1.474, 7.513, 7.972], [5.288, 1.596, 12.261], [8.383, 5.905, 6.419], [7.542, 0.557, 8.193], [5.347, 9.317, 7.946], [9.937, 8.491, 6.209], [5.214, 8.133, 9.06], [2.143, 9.734, 6.134], [0.208, 3.846, 12.244], [4.962, 8.73, 12.255], [3.886, 8.283, 9.921], [10.009, 10.468, 11.396], [5.153, 6.782, 8.145], [8.458, 3.424, 8.284], [0.145, 1.409, 10.929], [2.932, 2.97, 9.199], [3.429, 0.04, 11.173], [5.375, 6.476, 6.548], [7.592, 8.675, 12.415], [8.534, 5.994, 8.044], [2.308, 8.203, 11.916], [9.028, 3.075, 6.786], [7.651, 1.988, 13.453], [9.835, 4.894, 10.057], [8.937, 9.77, 6.299], [0.291, 6.571, 11.811], [9.098, 7.178, 5.672], [3.725, 9.862, 5.693], [1.899, 6.135, 7.192], [7.416, 2.113, 10.697], [8.52, 4.809, 9.155], [6.34, 8.016, 11.706], [2.922, 4.879, 6.953], [5.168, 9.394, 6.317], [10.449, 7.977, 7.664], [7.51, 2.39, 15.052], [0.84, 8.941, 5.43], [6.46, 8.073, 10.086], [0.704, 4.367, 16.756], [10.211, 10.422, 13.034], [1.044, 2.612, 11.581], [6.382, 10.398, 5.884], [2.355, 1.893, 8.145], [1.029, 7.764, 11.008], [4.213, 2.269, 9.919], [6.74, 2.348, 12.165], [8.192, 1.866, 6.09], [4.66, 1.043, 10.854], [2.261, 3.598, 6.161], [1.498, 7.213, 9.557], [8.988, 4.465, 5.935], [10.017, 5.169, 11.65], [7.051, 5.18, 11.651], [3.533, 2.52, 24.013], [2.753, 9.742, 14.419], [2.244, 4.273, 24.383], [5.971, 1.08, 17.256], [0.867, 4.272, 22.913], [10.245, 9.522, 22.617], [7.525, 6.015, 22.423], [7.519, 9.517, 22.422], [3.697, 3.188, 20.126], [3.529, 9.52, 24.014], [0.917, 4.383, 20.696], [4.998, 6.021, 22.616], [4.684, 7.77, 24.434], [4.857, 9.537, 19.561], [2.271, 9.52, 22.431], [1.413, 0.598, 14.159], [8.875, 0.722, 20.502], [10.173, 9.765, 20.291], [2.904, 1.855, 15.253], [7.489, 7.769, 24.375], [9.008, 2.874, 18.614], [6.954, 7.975, 18.434], [0.866, 7.773, 22.915], [6.376, 7.523, 15.182], [2.238, 0.77, 24.385], [6.909, 9.554, 20.134], [0.966, 8.066, 20.745], [3.535, 6.02, 24.011], [2.784, 5.29, 18.617], [6.118, 4.272, 22.908], [1.18, 1.902, 18.303], [9.93, 7.773, 24.438], [4.685, 4.271, 24.436], [2.241, 7.773, 24.387], [6.23, 0.88, 20.826], [1.289, 0.531, 20.785], [8.778, 9.52, 24.006], [2.275, 6.024, 22.43], [10.247, 2.522, 22.617], [4.994, 9.522, 22.618], [4.094, 1.79, 17.743], [8.78, 2.521, 24.007], [7.504, 2.266, 20.14], [2.975, 9.376, 20.322], [4.681, 0.772, 24.438], [4.563, 3.844, 18.597], [7.488, 0.773, 24.371], [9.928, 0.771, 24.435], [2.414, 0.832, 17.244], [3.743, 7.379, 16.856], [7.491, 4.274, 24.384], [6.16, 7.716, 20.86], [6.111, 0.772, 22.906], [7.522, 2.529, 22.423], [8.906, 7.786, 18.106], [10.25, 6.023, 22.622], [9.932, 4.27, 24.437], [8.639, 8.868, 16.371], [0.864, 0.772, 22.913], [8.779, 6.019, 24.009], [6.303, 2.718, 18.461], [5.491, 4.753, 14.652], [6.114, 7.772, 22.905], [2.616, 4.647, 14.529], [1.66, 6.183, 20.083], [1.925, 1.987, 12.768], [5.888, 2.259, 15.45], [2.273, 2.518, 22.431], [9.634, 4.704, 17.94], [4.995, 2.522, 22.618], [7.062, 5.995, 20.28], [8.706, 8.402, 20.14], [1.218, 7.034, 15.677], [8.591, 6.044, 16.907], [7.445, 5.717, 15.187], [2.382, 9.841, 18.53], [7.297, 0.268, 18.476], [6.651, 4.104, 20.766], [5.59, 5.611, 18.895], [6.485, 9.965, 14.578], [3.851, 7.227, 14.181], [4.692, 10.002, 16.526], [8.043, 1.273, 16.109], [8.86, 7.174, 14.287], [9.622, 1.063, 17.548], [4.464, 8.609, 15.124], [8.065, 8.884, 14.485], [3.306, 7.435, 20.048], [3.838, 4.243, 16.681], [8.167, 3.811, 15.364], [1.796, 2.537, 20.224], [4.08, 3.459, 14.744], [8.776, 5.806, 19.421], [0.647, 0.674, 15.977], [2.14, 5.824, 16.646], [10.06, 9.638, 18.322], [0.465, 6.442, 18.396], [4.87, 7.57, 18.605]]}, "run_times": ["melt and quench of 2 cells with the learned potential PET-MAD, 64 runs (170 atoms): 2,720 to 5,560 s each on 4 vCPUs (AMD EPYC, Intel Xeon).", "r²SCAN relaxation, 128 runs (170 atoms): 458 to 3,159 s each on 16 vCPUs (AMD EPYC, Intel Xeon).", "HSE06 single point, 4 runs (170 atoms): 828 to 1,350 s each on 16 vCPUs (AMD EPYC, Intel Xeon)."]}